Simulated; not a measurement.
{"formula": "Li3Ti2V2O8", "space_group": "C2/m", "property": "band gap", "method": {"name": "HSE06, without phonons or spin–orbit coupling", "program": "dft", "known_error": "In our tests on seven magnetic oxides of Ti or V, HSE06's gap was 0.9 to 2.2 eV wider than the measured one."}, "notes": ["Whether the gap is direct is judged in the zone of the magnetic cell, which is twice as large as the crystal's primitive cell and folds its bands.", "HSE06 can hold up moments and open a false gap in a compound that is really a metal, as many with one d electron or a mixed valence are.", "The remaining notes are on the crystal's structure and ground state.", "r²SCAN+U can choose the wrong magnetic order, or give one to a crystal that really has none."], "values": {"band_gap_eV": 0.97, "gap_type": "indirect", "least_direct_gap_eV": 1.26, "sizes_of_the_largest_moments_within_atomic_spheres_μB": {"V": 1.97}}, "structure": {"cell": {"a": 10.205, "b": 5.916, "c": 5.952, "beta": 125.9}, "sites": [["Li", "2a", 0, 0, 0], ["Li", "4f", 0.25, 0.25, 0.5], ["Ti", "4e", 0.25, 0.25, 0], ["V", "2b", 0, 0.5, 0], ["V", "2d", 0, 0.5, 0.5], ["O", "4i", 0.2495, 0, 0.2283], ["O", "4i", 0.2533, 0, 0.7797], ["O", "8j", 0.0116, 0.2676, 0.7747]], "relaxed_in": "r²SCAN+U (U = 1.4 eV on Ti and 1 eV on V)", "starting_structure": "a calculated one from the Materials Project"}, "ground_state": {"method": "r²SCAN+U", "program": "dft", "energy_above_hull_meV_per_atom": 62, "band_gap_eV": 0.29, "magnetic_order": "antiferromagnetic"}, "run_times": {"this_property": ["HSE06 single point with band energies, 3 runs (30 atoms, 24 k-points, spin-polarised): from 40 s (bands at 4 k-points) to 2.5 min (bands at 5 k-points) on 16 vCPUs, summing to 5.3 min.", "PBEsol+U single point, 2 runs (30 atoms, 8 k-points, spin-polarised): 16 to 21 s each on 4 vCPUs (Intel Xeon).", "PBEsol+U search for the lowest filling of the orbitals (30 atoms, 8 k-points, spin-polarised, light settings): 2.2 min on 4 vCPUs (Intel Xeon).", "Together these used 96 vCPU-minutes."]}}